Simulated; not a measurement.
{"fragment": "SiI3", "formula": "SiI3", "face": "CoSi(100)", "about": "Part of a network of reactions for the thermal atomic layer deposition of CoSi on itself. The slab was cut from the crystal at rev-vdW-DF2's lattice (a = 4.419 Å), and is 7.5 Å thick, with its lowest 50% of atoms held and Co and Si outermost. In rev-vdW-DF2 it had the lowest surface energy, by only 1 to 3%, of 29 endings of 6 low-index faces that aren't polar, each in its smallest cell, at chemical potentials midway between those of the film's equilibria with its two neighbouring solids. In rev-vdW-DF2's tests of this slab with Cl, CO and an adatom, a finer k-mesh than the energies' moved an energy of adsorption by up to 0.008 eV (0.5%), a wider cell (where the site was the same) by 0.005 eV (0.3%), and more held layers by 0.01 eV (0.7%), where the percentages are of those energies' mean size. The clean slab has no moment in rev-vdW-DF2, but r²SCAN+rVV10 has a magnetic state that is 20 meV an atom lower, which isn't used.", "method": "Plane-wave PAW DFT. rev-vdW-DF2 made the structures and vibrations, from starts that learned potentials proposed, and r²SCAN+rVV10, optB88-vdW and RPBE are single points on those structures. optB88-vdW is close kin to rev-vdW-DF2, so their agreement shows little, and RPBE has no dispersion, so it binds large fragments too weakly. A star marks what is adsorbed. Each fragment is alone in its cell on a clean face, where a film that grows is crowded and rough. Energies are electronic, with no zero-point energy unless they say so. The slab is Co48Si48, with its lowest 48 atoms held, in a cell of 1.17 nm² by 25 Å, with a dipole correction. Its k-mesh is 2×2 shifted for structures and 3×3 for energies, which are extrapolated from a Gaussian smearing of 0.2 eV. Each energy had a search for lower electronic states. rev-vdW-DF2's also tested for a magnet, and the other methods have spin only where it found one. Free molecules and solids were relaxed in rev-vdW-DF2 too, in cells and meshes of their own, and each method has one cutoff for them and the slab. Atoms count as bonded within 1.22 times the sum of their covalent radii plus 0.1 Å, and hollows of different stacking aren't told apart. Wavenumbers are with the slab held still, so by the reduced mass the stretch of a bond to one of its atoms is too low, by up to about half where that atom is much the lighter.", "search": "The learned potential PET-MAD relaxed 112 starts, which were made by docking it at random sites. It then tried 64 changes to the lowest. Another learned potential relaxed 144 more starts. DFT relaxed 4 of the proposed structures.", "known_errors": ["Against 9 binding energies of H, O and small molecules on Ru, Rh and Ir, derived from measurements, the mean absolute error was 0.33 eV (29% of the mean size) in rev-vdW-DF2, 0.49 (43%) in r²SCAN+rVV10, 0.33 (29%) in optB88-vdW and 0.29 (25%) in RPBE. In rev-vdW-DF2, all of them were too strong. RPBE's error is mostly that of NH₃ and two alkanes, which it binds too weakly or not at all. In rev-vdW-DF2, 7 differences between them of over 0.2 eV (0.61 on average) were 25% off, and 100% had the right sign. So rev-vdW-DF2 missed our pass mark (0.2 eV and 25%, with differences under 50% off and 85% right in sign). Trends between faces are barely tested. No measured case had a halogen, a precursor or a large ligand, or was on Mo or a compound.", "A random 75 early fragments were searched again, about three times as hard and from another seed. In rev-vdW-DF2 that found a state over 0.1 eV lower (3% of a mean formation energy) in 6 of them, by at most 0.8 eV. The larger ones among them had had about 50 to 65 starts on PET-MAD, where later ones have 112."], "first_starts_that_became_something_else_on_PET-MAD": {"SiI2* + I*": 57, "SiI* + 2 I*": 10}, "formation_energy_eV": {"reaction": "3 HI(g) + SiH4(g) → SiI3* + 3.5 H2(g)", "rev-vdW-DF2": -4.68, "r²SCAN+rVV10": -4.84, "optB88-vdW": -4.7, "RPBE": -3.17, "range": "1.67 eV, 38% of their mean size (0.16 eV without RPBE)", "signs": "agree"}, "in_rev-vdW-DF2": {"bonded": "I to 1 Co (×2); Si to 1 Co", "bonds_to_the_slab_Å": {"I1–Co(s)": [2.63], "Si2–Co(s)": [2.18], "I4–Co(s)": [2.6]}, "own_bonds_Å": {"I1–Si2": 2.81, "Si2–I3": 2.5, "Si2–I4": 2.84}, "bader_charge_e": -0.13, "bader_charges_e": {"I1": -0.27, "Si2": 0.82, "I3": -0.43, "I4": -0.27}, "work_function_eV": {"clean": 4.79, "with_it": 4.99}, "d_band_centre_of_the_bonded_atoms_when_clean_eV": -1.05, "largest_move_of_a_slab_atom_Å": 0.16, "wavenumbers_cm-1": "28 30 34 42 67 72 86 101 106 176 229 383", "structure_Å": "I1 0.00 0.00 2.50; Si2 -1.71 -2.17 2.00; I3 -2.86 -2.22 4.22; I4 0.10 -4.30 2.50; Co(s) 0.35 0.89 0.04; Co(s) -2.64 -2.17 0.02; Co(s) 0.34 -5.23 0.08"}, "doubts": ["Some of these results are doubtful; see the notes after them."], "notes_on_the_results": {"doubts": ["In DFT 2 of its 4 starts didn't stay whole, and the lowest of those became SiI2* + I*, so this minimum may be a high and short-lived one, whose energy is no guide to how strongly the face binds it."]}, "run_times": ["a search for a fragment's poses with the learned potential PET-MAD (100 atoms): 713 s on 16 vCPUs (AMD EPYC).", "relaxations with a learned potential, and not DFT (100 atoms): 22 s on one shared H100.", "rev-vdW-DF2 relaxation of a slab, 5 runs (96 to 100 atoms): 26 to 259 s each on 16 vCPUs (AMD EPYC).", "rev-vdW-DF2 single point on a slab, with a search for lower electronic states, 3 runs (96 to 100 atoms): 18 to 774 s each on 16 vCPUs (AMD EPYC).", "r²SCAN+rVV10 single point on a slab, with a search for lower electronic states, 2 runs (96 to 100 atoms): 119 to 173 s each on 16 vCPUs (AMD EPYC).", "optB88-vdW single point on a slab, with a search for lower electronic states, 2 runs (96 to 100 atoms): 42 to 80 s each on 16 vCPUs (AMD EPYC).", "RPBE single point on a slab, with a search for lower electronic states, 2 runs (96 to 100 atoms): 36 to 50 s each on 16 vCPUs (AMD EPYC).", "rev-vdW-DF2 force constants of an adsorbate by finite differences in the DFT code (100 atoms): 509 s on 16 vCPUs (AMD EPYC)."]}